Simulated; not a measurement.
{"formula": "Ba4Au2In", "space_group": "Cmmm", "property": "Mössbauer parameters", "of": {"nucleus": "197Au"}, "method": {"name": "r²SCAN", "program": "dft", "known_error": "Those of linear gold(I) were 11 to 38% too small, and those of square-planar gold(III) up to 1.9 mm/s off, most of all where the measured one is near zero."}, "notes": ["Spin–orbit coupling is left out, which can move the gradients at and beside Au and In. In our tests it moved some heavy elements' by next to nothing, and Bi's in Bi₂Se₃ by over half.", "The line was fitted to shifts from −1.47 to +2.45 mm/s, so one outside that range may be further off."], "structure": {"cell": {"a": 8.247, "b": 11.49, "c": 5.696}, "sites": [["Ba", "4e", 0.25, 0.25, 0], ["Ba", "4h", 0.2541, 0, 0.5], ["Au", "4j", 0, 0.249, 0.5], ["In", "2a", 0, 0, 0]], "relaxed_in": "r²SCAN", "starting_structure": "a calculated one from the Alexandria database"}, "values": {"sites": {"Au": {"isomer_shift_mm_per_s": null, "quadrupole_splitting_mm_per_s": 0.43, "Vzz_1e21_V_per_m2": 3.71, "asymmetry": 0.75, "Vzz_axis": "along a"}}}, "ground_state": {"method": "r²SCAN", "program": "dft", "energy_above_hull_meV_per_atom": 60, "magnetic_order": "none"}, "notes_on_the_results": {"notes": ["The parameters are for atoms at rest. Velocities are for the γ ray of 77.3 keV. The splitting has the sign of eQVzz, for the ground level's tabulated quadrupole moment Q of +547 mb (Stone, IAEA, INDC(NDS)-0833, 2021).", "At Au the isomer shift comes out as +6.86 mm/s.", "At Au, a coarser mesh of k-points changes the quadrupole splitting by 0.04 mm/s.", "By Löwdin's projections in the DFT code, Au's d orbitals hold 9.73 electrons, and dxy + dx²−y² − (dxz + dyz)/2 − dz² is 0.00, with z along the axis of Vzz. These counts move charge from anions to cations, so they compare only between sites with like neighbours, and to about 0.03 electron. A positive imbalance makes Vzz more positive, but uneven p orbitals, which aren't counted, often outweigh it.", "The isomer shift is against a source in Pt, from the density at the nucleus by a straight line that is fitted to the measured shifts of 12 sites. It misses those by nearly a fifth of their range, so the shift isn't given as a value."]}, "run_times": {"this_property": ["r²SCAN single point with electric field gradients (7 atoms, 1,536 k-points): 87 s on 4 vCPUs (Intel Xeon).", "r²SCAN single point with electric field gradients on a coarser k-mesh as a check (7 atoms, 672 k-points): 44 s on 4 vCPUs (Intel Xeon).", "r²SCAN single point (7 atoms, 360 k-points): 54 s on 4 vCPUs (Intel Xeon).", "Together these used 12 vCPU-minutes."]}}